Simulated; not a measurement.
{"title": "Selective deposition: Mo(CO)₆ [hexacarbonylmolybdenum] on a layer of the inhibitor CF₃COOH [trifluoroacetic acid] on amorphous Si₃N₄ with 4.3 NH₂ and 4.3 NH per nm²", "layer": {"each_molecule_binds_by": "CF₃COOH + NH₂* → C₂O₂F₃* + NH₃", "molecules_in_the_full_cell": 4, "molecules_per_nm2": 3.4, "note": "The layer is taken as given here, whether or not it would form and last at a process's temperature."}, "notation": "A star marks what is bound to the surface, and an inhibitor's group is written as its formula in square brackets.", "series": [{"series": "Selective deposition: Mo(CO)₆ [hexacarbonylmolybdenum] on a layer of CF₃COOH [trifluoroacetic acid] on each surface", "what_changes": "the surface"}, {"series": "Selective deposition: each precursor on a layer of CF₃COOH [trifluoroacetic acid] on amorphous Si₃N₄ with 4.3 NH₂ and 4.3 NH per nm²", "what_changes": "the precursor"}, {"series": "Selective deposition: Mo(CO)₆ [hexacarbonylmolybdenum] on a layer of each inhibitor on amorphous Si₃N₄ with 4.3 NH₂ and 4.3 NH per nm²", "what_changes": "the inhibitor"}], "method": {"slab": "The slab was cut from a glass that learned NEP potentials quenched from the melt, and that r²SCAN+rVV10 relaxed to zero stress. Its lower part is held, and the cut bonds there are capped with H. The learned PET-MAD-S 1.6 annealed both the glass and the slab's top, and r²SCAN+rVV10 then chose among several forms. Learned potentials proposed the layer's packing. For this record DFT relaxed all but the 39 held atoms of the slab's 121 (Si₃₁C₈H₂₀N₄₂O₈F₁₂), in a periodic cell of 10.73 by 10.87 Å at 87° (1.16 nm²) that is 30 Å high. Those atoms and that height are the full layer's.", "dft": "Plane-wave PAW DFT, with a cutoff of 570 eV (around which the plane waves fade out), the Γ point alone, Gaussian smearing of 0.01 eV and a dipole correction. Each gas is one molecule in a box, at the same cutoff. Structures were converged on r²SCAN+rVV10's own forces, to 0.05 eV/Å, or at worst 0.1, unless a doubt says otherwise, by our optimiser, in which a learned potential only chooses the next point. Each energy is then a single point with a search for lower electronic states, magnetic ones included. The values in HSE06-D3(BJ), optB88-vdW, rev-vdW-DF2 and ωB97M-V are such single points on r²SCAN+rVV10's structures, and not those methods' own minima or saddles.", "search": "The structures were proposed by the potential PET-MAD (PET-MAD-S 1.6, learned from r²SCAN without spin), with D3(BJ) added. For binding, the whole precursor was dropped on the layer from up to 32 starts, and the lowest were briefly annealed with the layer. A reaction's own start counts as bound too, unless the potential's way in to it has a hump that would hinder it. A lower start behind such a hump is noted, or listed as a reaction if it binds by over 1.8 eV. Each search's energies count from the lowest, in DFT, of a few forms of the layer alone, among them any lower one that it had itself made. These reactions were searched, unless a note says otherwise: the sort that is fastest on the clean face and up to two others, at the roomiest places that the layer leaves, and the likeliest of a few sorts of attack on the inhibitor. For each, the precursor was lowered into the layer from up to 32 starts, held with its bonds half made, and annealed. The lowest structures were climbed to saddles, or scanned along those bonds. Where the top was low, the precursor was also drawn back out by stages, to look for a higher point on its way in. DFT then converged the best path's top and its products, but didn't follow the path between them. A saddle has a negative curvature in DFT along the reacting bonds, and may have soft unstable motions besides. Where none was reached, the top is a structure that springs held, without the springs' energy, which can lie above or below the true saddle. Where the way in has a top too, the values are for the one whose free energy at 500 K is estimated to be higher, and each rate takes whichever is higher by its own method and temperature. A second learned potential also annealed some of the best structures, and its structure is used where DFT found that clearly lower. A lower pose or path, or another reaction altogether, may exist.", "states": "All of these are r²SCAN+rVV10's, unless a key names another method. An atom's number is its place in the cell, and a bonded neighbour is any atom within about 1.3 times the sum of the covalent radii, which at a saddle can be a mere contact. Energies count from the surface before the step, with any arriving gas far away. A slab's gap and edges are those of the whole thin slab at its k-points, surface states and underside included, so they aren't the material's own. The dipole is the whole cell's, and is positive where its positive end is on top. The room above a site is the mean distance to the inhibitors' nearest heavy atom from points 1.5, 3 and 4.5 Å above it, each counted up to 6 Å. Positions are those of the precursor and the atoms that hold it, with the vacuum along +z.", "rates": "Rates are by transition-state theory, from each named method's energies on r²SCAN+rVV10's structures, with a value for each temperature. The spread is the range of the methods' logarithms. rev-vdW-DF2 and optB88-vdW are close kin, so their agreement shows little. Gases are ideal, with their translation, rigid rotation, symmetry number and spin. Calculated vibrations are r²SCAN+rVV10's harmonic ones, of the whole molecule and of the surface's light atoms that it engages. A small imaginary one counts as real, and any under 50 cm⁻¹ is raised to that. Estimated vibrations come from a rule of ours, which turns a gas's rigid motions into soft vibrations and is fitted to calculated ones, so their prefactors are only typical ones. On 919 calculated states, most of them outside that fit, it misses the free energy's thermal part by 12% on average (about 13-fold in a rate at 280 °C), and by far more with bulky ligands, so it's shifted to match a like calculated state where there is one. For a bulky precursor that is bonded or reacting on an insulator's layer, that shift instead comes from fits of ours to how tightly its structure is held, made on about 4,000 calculated states. With each face left out in turn, they miss those states' thermal part by 5% on average (about threefold in a rate at 250 °C). They're less sure in the most crowded states, and at a top that is no saddle. Every site is taken to cover 0.2 nm², to match the calculated one, to ignore its neighbours and to trap each molecule that strikes it while it's empty. Desorption follows from that by detailed balance. “At once” marks a constant over kT/h, about 10¹³ s⁻¹, where this theory fails and no spread is given. A reaction's rate is how fast an unreacted site is converted for good, if that were its only reaction. A product can fall back until its by-product leaves, or until a further step uses it up, which is assumed to take a second. Only the time that a site spends unreacted is counted, so a rate can exceed that step's. The rate includes the wait for a molecule, so it can't exceed the collisions, and methods that all reach that limit may still differ on the barrier. Tunnelling, other conformers and a weakly bound molecule's free gliding are left out, so the spread isn't the whole error. These are single steps on an ideal face, and not rates of growth."}, "known_errors": ["This method's transition states missed our check against measurements: r²SCAN+rVV10 put 18 of 19, mostly of small molecules on silicon and metals, lower against the gas than experiments do, and was off by 0.38 eV on average (76% of their mean size, or 3.7 decades in a rate at 250 °C), and rev-vdW-DF2 by 0.30 eV (59%). A second check judged r²SCAN+rVV10's mean errors by pass marks that we fixed beforehand. Its measurements are mostly of small molecules, and its desorptions mostly of weakly bound ones, near 200 K. The 55 free-energy barriers to desorption from metals were 22% off, mostly too high, which passes, but is no better than guessing one value for all (rev-vdW-DF2 was 30% off, mostly too low, and misses). Without Au and Ag r²SCAN+rVV10's error is 32%, which would miss. The 31 on bare oxides and graphite were 18% off, which passes (rev-vdW-DF2 was 29% off, and misses). The 20 prefactors of desorption were 1.5 decades off, mostly too high, which only just passes, but is no better than guessing one value for all. The 16 free-energy barriers to a first reaction on metals were 26% off, mostly too low, which misses (rev-vdW-DF2 was 26% off, mostly too low, and misses). The 14 free-energy barriers to a layer's decomposition on metals were 51% off, mostly too high, which misses, and is no better than guessing one value for all (rev-vdW-DF2 was 50% off, and misses). The worst was four times too high, in a perfect layer that left its fragments no free site, and 3 more layers gave no value. The 10 chances that a precursor reacts at a collision were 4.2 decades off, too high in 8, which misses, and is no better than guessing one value for all (rev-vdW-DF2 was 4.0 decades off, too high in 8, and misses). About half of those references are our estimates from the dose that saturates a face, whereas the calculation is for its best site. The 12 chances that H₂ or CH₄ reacts at a collision with a metal were 1.6 decades off, too high in 12, which passes (rev-vdW-DF2 was 1.0 decades off, too high in 10, and passes). The 43 full layers' densities were 27% off, which misses. On metals the outcome was right for 42 of 43 molecules that react on heating, and 18 of 27 that leave whole, which misses. Another 5 of its slowest cases hadn't ended. No rate was checked for a precursor of Mo, Ru or Hf, on a native oxide, or for any precursor on a layer.", "The layer is one packing in a small periodic cell, on an ideal slab, and a missing molecule repeats in every cell. A real layer has a range of gaps, and boundaries and dirt, and can spread aside to make room. A co-reactant can also change it, as by hydrolysing a silane's remaining ligands. So these numbers don't say whether a real film grows. No barrier in a layer has been checked against a measurement.", "Forty cases on layers were searched again, from another seed and with twice the effort. In r²SCAN+rVV10, 76 bound states moved by 0.06 eV on average (5% of the binding), and three were lower by 0.2 to 0.9 eV. 126 reactions' tops moved by 0.15 eV (13% of their mean distance from the gas's level): 12 were lower by 0.2 to 1.3 eV, and 14 higher by 0.2 to 1.0. So the fastest rate at 250 °C moved over a hundredfold on 17 of 75 faces. Both searches share their potentials and their rules for sites, and can miss the same path.", "Outside the rates, energies are electronic ones, extrapolated to no smearing, with no zero-point, thermal or entropy terms and no spin–orbit coupling. They hold for this slab and coverage, and the slab's size wasn't varied for this case.", "These are calculated steps on ideal slabs, and no forecast of whether or where a film grows, even where the methods agree. A rule that we built on such steps called 22 of 50 published cases of selective deposition rightly (44%), where always saying “no selectivity” gets 25.", "The Si₃N₄ slab isn't in its lowest form. The values here count from the slab as it was prepared, unless they say otherwise."], "doubts": ["This is one patch of 1.2 nm² of one glass, whose sites differ from each other and from other patches'. Its top has tetrahedra that share an edge, which may be unusually reactive."], "on_the_full_layer": {"the_layer_alone": {"room_above_the_roomiest_site_Å": 2.9, "gap_eV": {"r²SCAN+rVV10": 3.69, "HSE06-D3(BJ)": 4.8}, "band_edges_from_the_vacuum_eV": {"r²SCAN+rVV10": {"highest_filled": -6.63, "lowest_empty": -2.94}, "HSE06-D3(BJ)": {"highest_filled": -7.3, "lowest_empty": -2.5}}, "dipole_e_Å": -0.87}, "binding": {"value": {"quantity": "adsorption energy of the whole precursor, which is negative where it binds", "eV": {"r²SCAN+rVV10": -0.69, "HSE06-D3(BJ)": -0.48, "optB88-vdW": -0.79, "rev-vdW-DF2": -0.4, "ωB97M-V": -0.7}, "agreement": "The slab's 5 methods with dispersion agree on the sign, and span 0.39 eV, or 57% of r²SCAN+rVV10's value."}, "held_by": "no bond or hydrogen bond, going by distances", "shortest_distances_Å": {"its C to an inhibitor's F": 2.77}, "height_of_its_Mo_above_the_undisturbed_layer's_highest_heavy_atom_Å": 0.0, "bader_charge_of_the_bound_molecule_e": 0.01}, "reactions": [{"sort": "loss of its CO to the gas", "equation": "Mo(CO)₆ → Mo(CO)₅* + CO"}, {"sort": "a reaction in which the face's Si–N bond parts", "equation": "Mo(CO)₆ → MoC₆O₆(NH₂)*, with what it took from the face in brackets", "outcome": "DFT converged a saddle, which in the learned potential leads from the whole precursor to the products. On the way in between the inhibitors, the potential found no hump that lay above both its own top of the reaction and a level 1.1 eV under the gas.", "values": [{"quantity": "energy of the saddle, from the layer and the gas apart", "eV": {"r²SCAN+rVV10": 1.56, "HSE06-D3(BJ)": 1.82, "optB88-vdW": 1.56, "rev-vdW-DF2": 1.88, "ωB97M-V": 1.76}, "agreement": "The slab's 5 methods with dispersion agree on the sign, and span 0.32 eV, or 21% of r²SCAN+rVV10's value."}, {"quantity": "barrier, from the bound precursor to the saddle", "eV": {"r²SCAN+rVV10": 2.25, "HSE06-D3(BJ)": 2.3, "optB88-vdW": 2.35, "rev-vdW-DF2": 2.28, "ωB97M-V": 2.46}, "agreement": "The slab's 5 methods with dispersion span 0.21 eV, or 9% of r²SCAN+rVV10's value."}, {"quantity": "that top less the same reaction's on the clean face, each from its own reactants apart, in its own cell and at its own best site, which needn't be the same one", "eV": {"r²SCAN+rVV10": 0.56, "HSE06-D3(BJ)": 0.94, "optB88-vdW": 0.66, "rev-vdW-DF2": 0.84, "ωB97M-V": 0.59}, "agreement": "The slab's 5 methods with dispersion agree on the sign, and span 0.38 eV, or 68% of r²SCAN+rVV10's value."}, {"quantity": "reaction energy with all the products on the surface, from the layer and the gas apart", "eV": {"r²SCAN+rVV10": -0.28, "HSE06-D3(BJ)": -0.02, "optB88-vdW": -0.25, "rev-vdW-DF2": 0.14, "ωB97M-V": -0.04}, "agreement": "The slab's 5 methods with dispersion disagree on the sign, and span 0.42 eV, or 150% of r²SCAN+rVV10's value."}], "states": [{"state": "the reaction's top", "energy_eV": 1.56, "lengths_Å": {"O126–Si59": 2.19, "C125–N72": 1.49, "Si59–N72": 1.92}, "height_of_its_Mo_above_the_undisturbed_layer's_highest_heavy_atom_Å": -0.9, "bonded_neighbours_Å": {"Si59": "N55 1.69, N50 1.71, N49 1.75, N72 1.92, O126 2.19, Si69 2.47", "N72": "H90 1.01, C125 1.49, Si69 1.85, Si59 1.92", "C125": "O126 1.26, N72 1.49, Mo122 2.20", "O126": "C125 1.26, Si59 2.19"}, "bader_charges_e": {"Si59": 3.18, "N72": -1.67, "C125": 0.91, "O126": -1.3}, "gap_eV": {"r²SCAN+rVV10": 2.51, "HSE06-D3(BJ)": 3.34}, "dipole_e_Å": -1.4}, {"state": "the products on the surface", "energy_eV": -0.28, "lengths_Å": {"O126–Si59": 1.67, "C125–N72": 1.34, "Si59–N72": 2.98}, "height_of_its_Mo_above_the_undisturbed_layer's_highest_heavy_atom_Å": -0.8, "bonded_neighbours_Å": {"Si59": "O126 1.67, N55 1.68, N50 1.70, N49 1.71", "N72": "H90 1.01, C125 1.34, Si69 1.77", "C125": "O126 1.34, N72 1.34, Mo122 2.21", "O126": "C125 1.34, Si59 1.67"}, "bader_charges_e": {"Si59": 3.24, "N72": -1.62, "C125": 1.02, "O126": -1.45}, "gap_eV": {"r²SCAN+rVV10": 2.72, "HSE06-D3(BJ)": 3.5}, "dipole_e_Å": -1.43}]}, {"sort": "an attack at a lone pair of the inhibitor's O", "equation": "[C₂F₃O₂]* + Mo(CO)₆ → [C₂F₃O₂]Mo(CO)₅* + CO", "outcome": "DFT converged a saddle, which in the learned potential leads from the whole precursor to the products. On the way in between the inhibitors, the potential found no hump that lay above both its own top of the reaction and a level 1.1 eV under the gas.", "doubts": ["Its by-product was started where a simple model of dispersion holds it well, so it may bind more strongly elsewhere on the surface."], "values": [{"quantity": "energy of the saddle, from the layer and the gas apart", "eV": {"r²SCAN+rVV10": 0.81, "HSE06-D3(BJ)": 0.93, "optB88-vdW": 0.62, "rev-vdW-DF2": 0.98, "ωB97M-V": 0.76}, "agreement": "The slab's 5 methods with dispersion agree on the sign, and span 0.36 eV, or 44% of r²SCAN+rVV10's value."}, {"quantity": "barrier, from the bound precursor to the saddle", "eV": {"r²SCAN+rVV10": 1.51, "HSE06-D3(BJ)": 1.41, "optB88-vdW": 1.41, "rev-vdW-DF2": 1.38, "ωB97M-V": 1.46}, "agreement": "The slab's 5 methods with dispersion span 0.13 eV, or 9% of r²SCAN+rVV10's value."}, {"quantity": "reaction energy with all the products on the surface, from the layer and the gas apart", "eV": {"r²SCAN+rVV10": 0.41, "HSE06-D3(BJ)": 0.57, "optB88-vdW": 0.21, "rev-vdW-DF2": 0.62, "ωB97M-V": 0.3}, "agreement": "The slab's 5 methods with dispersion agree on the sign, and span 0.41 eV, or 100% of r²SCAN+rVV10's value."}, {"quantity": "reaction energy with its last product in the gas, from the layer and the gas apart", "eV": {"r²SCAN+rVV10": 0.59, "HSE06-D3(BJ)": 0.71, "optB88-vdW": 0.44, "rev-vdW-DF2": 0.76, "ωB97M-V": 0.48}, "agreement": "The slab's 5 methods with dispersion agree on the sign, and span 0.32 eV, or 54% of r²SCAN+rVV10's value."}], "states": [{"state": "the reaction's top", "energy_eV": 0.81, "lengths_Å": {"Mo122–O117": 2.7, "Mo122–C123": 2.85}, "height_of_its_Mo_above_the_undisturbed_layer's_highest_heavy_atom_Å": 0.2, "bonded_neighbours_Å": {"O117": "C116 1.20", "Mo122": "C133 1.94, C127 2.03, C131 2.05, C129 2.06, C125 2.06", "C123": "O124 1.13"}, "bader_charges_e": {"O117": -1.2, "Mo122": 1.46, "C123": 1.15}, "gap_eV": {"r²SCAN+rVV10": 2.56, "HSE06-D3(BJ)": 3.29}, "dipole_e_Å": -1.1}, {"state": "the products on the surface", "energy_eV": 0.41, "lengths_Å": {"Mo122–O117": 2.27, "Mo122–C123": 6.14}, "height_of_its_Mo_above_the_undisturbed_layer's_highest_heavy_atom_Å": -0.2, "bonded_neighbours_Å": {"O117": "C116 1.20, Mo122 2.27", "Mo122": "C133 1.96, C127 2.01, C131 2.04, C125 2.06, C129 2.07, O117 2.27", "C123": "O124 1.13"}, "bader_charges_e": {"O117": -1.22, "Mo122": 1.48, "C123": 1.23}, "gap_eV": {"r²SCAN+rVV10": 2.37, "HSE06-D3(BJ)": 3.17}, "dipole_e_Å": -1.18}, {"state": "the surface without what leaves", "energy_eV": 0.59, "lengths_Å": {"Mo122–O117": 2.27}, "height_of_its_Mo_above_the_undisturbed_layer's_highest_heavy_atom_Å": -0.2, "bonded_neighbours_Å": {"O117": "C116 1.20, Mo122 2.27", "Mo122": "C133 1.96, C127 2.01, C131 2.04, C125 2.06, C129 2.07, O117 2.27"}, "bader_charges_e": {"O117": -1.22, "Mo122": 1.48}, "gap_eV": {"r²SCAN+rVV10": 2.38, "HSE06-D3(BJ)": 3.17}, "dipole_e_Å": -1.17}], "positions_Å": {"the reaction's top": "C116 0.83 1.33 15.90; O117 1.78 0.76 16.34; Mo122 2.69 -0.98 18.19; C123 2.74 1.79 18.83; O124 3.17 2.50 19.60; C125 4.64 -0.33 18.34; O126 5.73 0.01 18.45; C127 2.97 -1.73 16.33; O128 3.07 -2.29 15.33; C129 2.33 -0.62 20.18; O130 2.13 -0.57 21.31; C131 0.77 -1.67 18.02; O132 -0.28 -2.10 17.90; C133 3.29 -2.71 18.83; O134 3.65 -3.73 19.22"}}], "rates": {"celsius": [150, 250, 350], "gas_pressure_Pa": 10, "log10_collisions_with_a_site_per_second": [4.2, 4.2, 4.1], "the_whole_molecule": {"vibrations": "estimated", "entropy_of_adsorption_J_per_mol_K_at_250_C_and_1_bar": -162, "desorption": {"log10_prefactor_per_second_at_250_C": 16.4, "arrhenius_activation_energy_eV_at_250_C": {"r²SCAN+rVV10": 0.58, "optB88-vdW": 0.67, "HSE06-D3(BJ)": 0.37, "ωB97M-V": 0.58}, "log10_rate_constant_per_second": {"r²SCAN+rVV10": [9.5, 10.8, 11.7], "rev-vdW-DF2": ["at once", "at once", "at once"], "optB88-vdW": [8.4, 9.9, 10.9], "HSE06-D3(BJ)": [12.0, 12.9, "at once"], "ωB97M-V": [9.5, 10.8, 11.7]}}, "log10_share_of_sites_taken_if_it_did_not_react": {"r²SCAN+rVV10": [-5.3, -6.7, -7.6], "rev-vdW-DF2": [-8.8, -9.5, -10.0], "optB88-vdW": [-4.2, -5.8, -6.8], "HSE06-D3(BJ)": [-7.8, -8.7, -9.3], "ωB97M-V": [-5.3, -6.7, -7.6], "spread": [4.6, 3.7, 3.2]}}, "reactions": [{"equation": "Mo(CO)₆ → Mo(CO)₅* + CO"}, {"equation": "Mo(CO)₆ → MoC₆O₆(NH₂)*, with what it took from the face in brackets", "vibrations": "estimated", "over_its_transition_state_from_the_bound_molecule": {"log10_prefactor_per_second_at_250_C": 11.1, "log10_rate_constant_per_second": {"r²SCAN+rVV10": [-15.6, -10.5, -7.1], "rev-vdW-DF2": [-15.9, -10.7, -7.2], "optB88-vdW": [-16.8, -11.5, -7.8], "HSE06-D3(BJ)": [-16.2, -11.0, -7.5], "ωB97M-V": [-18.0, -12.5, -8.7], "spread": [2.4, 2.0, 1.6]}}, "log10_rate_per_site_per_second_if_it_were_the_only_reaction": {"r²SCAN+rVV10": [-20.9, -17.2, -14.7], "rev-vdW-DF2": [-24.7, -20.3, -17.2], "optB88-vdW": [-20.9, -17.2, -14.7], "HSE06-D3(BJ)": [-24.1, -19.8, -16.8], "ωB97M-V": [-23.3, -19.1, -16.3], "spread": [3.8, 3.1, 2.5]}}, {"equation": "[C₂F₃O₂]* + Mo(CO)₆ → [C₂F₃O₂]Mo(CO)₅* + CO, where the inhibitor's group is in square brackets", "vibrations": "calculated and estimated", "over_its_transition_state_from_the_bound_molecule": {"log10_prefactor_per_second_at_250_C": 12.6, "arrhenius_activation_energy_eV_at_250_C": {"r²SCAN+rVV10": 1.49, "rev-vdW-DF2": 1.37, "optB88-vdW": 1.39, "HSE06-D3(BJ)": 1.4, "ωB97M-V": 1.44}, "log10_rate_constant_per_second": {"r²SCAN+rVV10": [-5.2, -1.8, 0.6], "rev-vdW-DF2": [-3.6, -0.5, 1.6], "optB88-vdW": [-4.0, -0.8, 1.4], "HSE06-D3(BJ)": [-4.0, -0.8, 1.3], "ωB97M-V": [-4.5, -1.3, 1.0], "spread": [1.6, 1.3, 1.0]}}, "log10_reverse_rate_constant_per_second": {"r²SCAN+rVV10": [7.5, 8.4, 9.0], "rev-vdW-DF2": [8.1, 8.9, 9.4], "optB88-vdW": [7.4, 8.4, 9.0], "HSE06-D3(BJ)": [8.0, 8.8, 9.4], "ωB97M-V": [6.9, 7.9, 8.6], "spread": [1.2, 1.0, 0.8]}, "desorption_of_its_by_product": {"log10_rate_constant_per_second": {"r²SCAN+rVV10": ["at once", "at once", "at once"], "rev-vdW-DF2": ["at once", "at once", "at once"], "optB88-vdW": [12.9, "at once", "at once"], "HSE06-D3(BJ)": ["at once", "at once", "at once"], "ωB97M-V": ["at once", "at once", "at once"]}}, "log10_chance_that_a_colliding_molecule_reacts_before_it_leaves": {"r²SCAN+rVV10": [-14.6, -12.6, -11.1], "rev-vdW-DF2": [-16.6, -14.2, -12.5], "optB88-vdW": [-12.3, -10.7, -9.6], "HSE06-D3(BJ)": [-16.0, -13.7, -12.1], "ωB97M-V": [-14.0, -12.1, -10.7], "spread": [4.3, 3.5, 2.9]}, "log10_rate_per_site_per_second_if_it_were_the_only_reaction": {"r²SCAN+rVV10": [-10.4, -8.4, -7.0], "rev-vdW-DF2": [-12.4, -10.0, -8.4], "optB88-vdW": [-8.1, -6.6, -5.5], "HSE06-D3(BJ)": [-11.8, -9.6, -8.0], "ωB97M-V": [-9.8, -7.9, -6.6], "spread": [4.3, 3.4, 2.9]}}]}}, "on_the_layer_with_one_molecule_missing": {"the_layer_alone": {"room_above_the_roomiest_site_Å": 3.7, "gap_eV": {"r²SCAN+rVV10": 3.48, "HSE06-D3(BJ)": 4.63}, "band_edges_from_the_vacuum_eV": {"r²SCAN+rVV10": {"highest_filled": -6.28, "lowest_empty": -2.8}, "HSE06-D3(BJ)": {"highest_filled": -6.93, "lowest_empty": -2.3}}, "dipole_e_Å": -0.62}, "binding": {"value": {"quantity": "adsorption energy of the whole precursor, which is negative where it binds", "eV": {"r²SCAN+rVV10": -0.69, "HSE06-D3(BJ)": -0.66, "optB88-vdW": -0.84, "rev-vdW-DF2": -0.53, "ωB97M-V": -0.72}, "agreement": "The slab's 5 methods with dispersion agree on the sign, and span 0.31 eV, or 45% of r²SCAN+rVV10's value."}, "held_by": "no bond or hydrogen bond, going by distances", "shortest_distances_Å": {"its O to the face's Si": 3.27}, "height_of_its_Mo_above_the_undisturbed_layer's_highest_heavy_atom_Å": -0.2, "bader_charge_of_the_bound_molecule_e": 0.0}, "reactions": [{"sort": "loss of its CO to the gas", "equation": "Mo(CO)₆ → Mo(CO)₅* + CO", "outcome": "DFT converged a saddle, which in the learned potential leads from the whole precursor to the products. On the way in between the inhibitors, the potential found no hump that lay above both its own top of the reaction and a level 1.1 eV under the gas.", "values": [{"quantity": "energy of the saddle, from the layer and the gas apart", "eV": {"r²SCAN+rVV10": 0.73, "HSE06-D3(BJ)": 0.81, "optB88-vdW": 0.56, "rev-vdW-DF2": 0.95, "ωB97M-V": 0.65}, "agreement": "The slab's 5 methods with dispersion agree on the sign, and span 0.39 eV, or 53% of r²SCAN+rVV10's value."}, {"quantity": "barrier, from the bound precursor to the saddle", "eV": {"r²SCAN+rVV10": 1.42, "HSE06-D3(BJ)": 1.48, "optB88-vdW": 1.4, "rev-vdW-DF2": 1.48, "ωB97M-V": 1.37}, "agreement": "The slab's 5 methods with dispersion span 0.11 eV, or 8% of r²SCAN+rVV10's value."}, {"quantity": "that top less the same reaction's on the clean face, each from its own reactants apart, in its own cell and at its own best site, which needn't be the same one", "eV": {"r²SCAN+rVV10": 0.19, "HSE06-D3(BJ)": 0.32, "optB88-vdW": 0.13, "rev-vdW-DF2": 0.29, "ωB97M-V": 0.08}, "agreement": "The slab's 5 methods with dispersion agree on the sign, and span 0.24 eV, or 126% of r²SCAN+rVV10's value."}, {"quantity": "reaction energy with all the products on the surface, from the layer and the gas apart", "eV": {"r²SCAN+rVV10": 0.09, "HSE06-D3(BJ)": 0.1, "optB88-vdW": -0.09, "rev-vdW-DF2": 0.32, "ωB97M-V": -0.11}, "agreement": "The slab's 5 methods with dispersion disagree on the sign, and span 0.43 eV, about a value near zero."}, {"quantity": "reaction energy with its last product in the gas, from the layer and the gas apart", "eV": {"r²SCAN+rVV10": 0.23, "HSE06-D3(BJ)": 0.22, "optB88-vdW": 0.1, "rev-vdW-DF2": 0.44, "ωB97M-V": 0.03}, "agreement": "The slab's 5 methods with dispersion agree on the sign, and span 0.41 eV, or 178% of r²SCAN+rVV10's value."}], "states": [{"state": "the reaction's top", "energy_eV": 0.73, "lengths_Å": {"Mo118–N94": 2.97, "Mo118–C119": 2.93}, "height_of_its_Mo_above_the_undisturbed_layer's_highest_heavy_atom_Å": -1.3, "bonded_neighbours_Å": {"N94": "H95 1.01, H96 1.01, Si62 1.73", "Mo118": "C129 1.93, C121 2.02, C123 2.04, C125 2.05, C127 2.07", "C119": "O120 1.13"}, "bader_charges_e": {"N94": -1.6, "Mo118": 1.42, "C119": 1.15}, "gap_eV": {"r²SCAN+rVV10": 2.49, "HSE06-D3(BJ)": 3.2}, "dipole_e_Å": -0.95}, {"state": "the products on the surface", "energy_eV": 0.09, "lengths_Å": {"Mo118–N94": 2.45, "Mo118–C119": 5.05}, "height_of_its_Mo_above_the_undisturbed_layer's_highest_heavy_atom_Å": -1.8, "bonded_neighbours_Å": {"N94": "H95 1.02, H96 1.02, Si62 1.76, Mo118 2.45", "Mo118": "C129 1.97, C121 2.02, C123 2.03, C127 2.05, C125 2.06, N94 2.45", "C119": "O120 1.13"}, "bader_charges_e": {"N94": -1.58, "Mo118": 1.43, "C119": 1.21}, "gap_eV": {"r²SCAN+rVV10": 2.76, "HSE06-D3(BJ)": 3.59}, "dipole_e_Å": -1.12}, {"state": "the surface without what leaves", "energy_eV": 0.23, "lengths_Å": {"Mo118–N94": 2.45}, "height_of_its_Mo_above_the_undisturbed_layer's_highest_heavy_atom_Å": -1.8, "bonded_neighbours_Å": {"N94": "H95 1.02, H96 1.02, Si62 1.75, Mo118 2.45", "Mo118": "C129 1.97, C121 2.03, C123 2.03, C127 2.05, C125 2.06, N94 2.45"}, "bader_charges_e": {"N94": -1.59, "Mo118": 1.42}, "gap_eV": {"r²SCAN+rVV10": 2.75, "HSE06-D3(BJ)": 3.59}, "dipole_e_Å": -1.15}]}, {"sort": "a reaction in which the face's Si–N bond parts", "equation": "Mo(CO)₆ → MoC₆O₆(NH₂)*, with what it took from the face in brackets", "outcome": "DFT converged a saddle, which in the learned potential leads from the whole precursor to the products. On the way in between the inhibitors, the potential found no hump that lay above both its own top of the reaction and a level 1.1 eV under the gas.", "values": [{"quantity": "energy of the saddle, from the layer and the gas apart", "eV": {"r²SCAN+rVV10": 1.42, "HSE06-D3(BJ)": 1.63, "optB88-vdW": 1.41, "rev-vdW-DF2": 1.68, "ωB97M-V": 1.61}, "agreement": "The slab's 5 methods with dispersion agree on the sign, and span 0.27 eV, or 19% of r²SCAN+rVV10's value."}, {"quantity": "barrier, from the bound precursor to the saddle", "eV": {"r²SCAN+rVV10": 2.11, "HSE06-D3(BJ)": 2.29, "optB88-vdW": 2.26, "rev-vdW-DF2": 2.2, "ωB97M-V": 2.33}, "agreement": "The slab's 5 methods with dispersion span 0.22 eV, or 10% of r²SCAN+rVV10's value."}, {"quantity": "that top less the same reaction's on the clean face, each from its own reactants apart, in its own cell and at its own best site, which needn't be the same one", "eV": {"r²SCAN+rVV10": 0.42, "HSE06-D3(BJ)": 0.75, "optB88-vdW": 0.51, "rev-vdW-DF2": 0.64, "ωB97M-V": 0.45}, "agreement": "The slab's 5 methods with dispersion agree on the sign, and span 0.33 eV, or 79% of r²SCAN+rVV10's value."}, {"quantity": "reaction energy with all the products on the surface, from the layer and the gas apart", "eV": {"r²SCAN+rVV10": -0.37, "HSE06-D3(BJ)": -0.18, "optB88-vdW": -0.34, "rev-vdW-DF2": -0.01, "ωB97M-V": -0.14}, "agreement": "The slab's 5 methods with dispersion agree on the sign, and span 0.36 eV, or 97% of r²SCAN+rVV10's value."}], "states": [{"state": "the reaction's top", "energy_eV": 1.42, "lengths_Å": {"O122–Si59": 2.16, "C121–N72": 1.47, "Si59–N72": 1.94}, "height_of_its_Mo_above_the_undisturbed_layer's_highest_heavy_atom_Å": -1.0, "bonded_neighbours_Å": {"Si59": "N55 1.70, N50 1.71, N49 1.76, N72 1.94, O122 2.16, Si69 2.48", "N72": "H90 1.01, C121 1.47, Si69 1.85, Si59 1.94", "C121": "O122 1.26, N72 1.47, Mo118 2.19", "O122": "C121 1.26, Si59 2.16"}, "bader_charges_e": {"Si59": 3.17, "N72": -1.66, "C121": 0.92, "O122": -1.3}, "gap_eV": {"r²SCAN+rVV10": 2.58, "HSE06-D3(BJ)": 3.41}, "dipole_e_Å": -1.23}, {"state": "the products on the surface", "energy_eV": -0.37, "lengths_Å": {"O122–Si59": 1.68, "C121–N72": 1.34, "Si59–N72": 2.98}, "height_of_its_Mo_above_the_undisturbed_layer's_highest_heavy_atom_Å": -0.8, "bonded_neighbours_Å": {"Si59": "O122 1.68, N55 1.69, N50 1.70, N49 1.71", "N72": "H90 1.01, C121 1.34, Si69 1.77", "C121": "N72 1.34, O122 1.34, Mo118 2.21", "O122": "C121 1.34, Si59 1.68"}, "bader_charges_e": {"Si59": 3.24, "N72": -1.62, "C121": 1.02, "O122": -1.45}, "gap_eV": {"r²SCAN+rVV10": 2.7, "HSE06-D3(BJ)": 3.55}, "dipole_e_Å": -1.28}]}, {"sort": "an attack at a lone pair of the inhibitor's O", "equation": "[C₂F₃O₂]* + Mo(CO)₆ → [C₂F₃O₂]Mo(CO)₅* + CO", "outcome": "DFT converged a saddle, which in the learned potential leads from the whole precursor to the products. On the way in between the inhibitors, the potential found no hump that lay above both its own top of the reaction and a level 1.1 eV under the gas.", "values": [{"quantity": "energy of the saddle, from the layer and the gas apart", "eV": {"r²SCAN+rVV10": 0.78, "HSE06-D3(BJ)": 0.88, "optB88-vdW": 0.64, "rev-vdW-DF2": 0.98, "ωB97M-V": 0.71}, "agreement": "The slab's 5 methods with dispersion agree on the sign, and span 0.34 eV, or 44% of r²SCAN+rVV10's value."}, {"quantity": "barrier, from the bound precursor to the saddle", "eV": {"r²SCAN+rVV10": 1.47, "HSE06-D3(BJ)": 1.54, "optB88-vdW": 1.48, "rev-vdW-DF2": 1.5, "ωB97M-V": 1.43}, "agreement": "The slab's 5 methods with dispersion span 0.11 eV, or 7% of r²SCAN+rVV10's value."}, {"quantity": "reaction energy with all the products on the surface, from the layer and the gas apart", "eV": {"r²SCAN+rVV10": 0.31, "HSE06-D3(BJ)": 0.38, "optB88-vdW": 0.11, "rev-vdW-DF2": 0.5, "ωB97M-V": 0.19}, "agreement": "The slab's 5 methods with dispersion agree on the sign, and span 0.39 eV, or 126% of r²SCAN+rVV10's value."}, {"quantity": "reaction energy with its last product in the gas, from the layer and the gas apart", "eV": {"r²SCAN+rVV10": 0.55, "HSE06-D3(BJ)": 0.59, "optB88-vdW": 0.42, "rev-vdW-DF2": 0.7, "ωB97M-V": 0.44}, "agreement": "The slab's 5 methods with dispersion agree on the sign, and span 0.28 eV, or 51% of r²SCAN+rVV10's value."}], "states": [{"state": "the reaction's top", "energy_eV": 0.78, "lengths_Å": {"Mo118–O113": 2.73, "Mo118–C119": 3.0}, "height_of_its_Mo_above_the_undisturbed_layer's_highest_heavy_atom_Å": -0.2, "bonded_neighbours_Å": {"O113": "C112 1.20", "Mo118": "C129 1.93, C121 2.01, C123 2.04, C125 2.05, C127 2.07", "C119": "O120 1.13"}, "bader_charges_e": {"O113": -1.21, "Mo118": 1.45, "C119": 1.15}, "gap_eV": {"r²SCAN+rVV10": 2.5, "HSE06-D3(BJ)": 3.23}, "dipole_e_Å": -0.78}, {"state": "the products on the surface", "energy_eV": 0.31, "lengths_Å": {"Mo118–O113": 2.32, "Mo118–C119": 5.63}, "height_of_its_Mo_above_the_undisturbed_layer's_highest_heavy_atom_Å": -0.6, "bonded_neighbours_Å": {"O113": "C112 1.21, Mo118 2.32", "Mo118": "C129 1.95, C121 2.00, C125 2.05, C123 2.05, C127 2.07, O113 2.32", "C119": "O120 1.13"}, "bader_charges_e": {"O113": -1.23, "Mo118": 1.47, "C119": 1.21}, "gap_eV": {"r²SCAN+rVV10": 2.62, "HSE06-D3(BJ)": 3.42}, "dipole_e_Å": -0.86}, {"state": "the surface without what leaves", "energy_eV": 0.55, "lengths_Å": {"Mo118–O113": 2.3}, "height_of_its_Mo_above_the_undisturbed_layer's_highest_heavy_atom_Å": -0.5, "bonded_neighbours_Å": {"O113": "C112 1.21, Mo118 2.30", "Mo118": "C129 1.95, C121 2.00, C125 2.05, C123 2.05, C127 2.07, O113 2.30"}, "bader_charges_e": {"O113": -1.23, "Mo118": 1.47}, "gap_eV": {"r²SCAN+rVV10": 2.64, "HSE06-D3(BJ)": 3.44}, "dipole_e_Å": -0.88}], "positions_Å": {"the reaction's top": "C112 1.33 1.73 15.86; O113 2.52 1.64 16.03; Mo118 4.40 0.95 17.88; C119 2.05 -0.86 17.48; O120 1.74 -1.93 17.66; C121 5.18 0.26 16.16; O122 5.62 -0.14 15.18; C123 4.52 -0.92 18.68; O124 4.74 -1.93 19.17; C125 4.68 2.88 17.22; O126 4.97 3.92 16.86; C127 3.52 1.65 19.62; O128 3.08 2.03 20.60; C129 6.17 1.12 18.64; O130 7.23 1.22 19.07"}}], "rates": {"celsius": [150, 250, 350], "gas_pressure_Pa": 10, "log10_collisions_with_a_site_per_second": [4.2, 4.2, 4.1], "the_whole_molecule": {"vibrations": "estimated", "entropy_of_adsorption_J_per_mol_K_at_250_C_and_1_bar": -162, "desorption": {"log10_prefactor_per_second_at_250_C": 16.4, "arrhenius_activation_energy_eV_at_250_C": {"r²SCAN+rVV10": 0.58, "rev-vdW-DF2": 0.41, "optB88-vdW": 0.73, "HSE06-D3(BJ)": 0.55, "ωB97M-V": 0.61}, "log10_rate_constant_per_second": {"r²SCAN+rVV10": [9.5, 10.9, 11.7], "rev-vdW-DF2": [11.5, 12.4, 13.1], "optB88-vdW": [7.7, 9.4, 10.5], "HSE06-D3(BJ)": [9.8, 11.1, 12.0], "ωB97M-V": [9.2, 10.6, 11.5], "spread": [3.8, 3.0, 2.6]}}, "log10_share_of_sites_taken_if_it_did_not_react": {"r²SCAN+rVV10": [-5.3, -6.7, -7.6], "rev-vdW-DF2": [-7.3, -8.3, -8.9], "optB88-vdW": [-3.5, -5.2, -6.4], "HSE06-D3(BJ)": [-5.6, -7.0, -7.8], "ωB97M-V": [-5.0, -6.4, -7.4], "spread": [3.8, 3.1, 2.5]}}, "reactions": [{"equation": "Mo(CO)₆ → Mo(CO)₅* + CO", "vibrations": "calculated and estimated", "over_its_transition_state_from_the_bound_molecule": {"log10_prefactor_per_second_at_250_C": 11.5, "log10_rate_constant_per_second": {"r²SCAN+rVV10": [-5.3, -2.1, 0.1], "rev-vdW-DF2": [-6.0, -2.6, -0.4], "optB88-vdW": [-5.0, -1.9, 0.3], "HSE06-D3(BJ)": [-5.9, -2.6, -0.3], "ωB97M-V": [-4.7, -1.6, 0.5], "spread": [1.3, 1.0, 0.9]}}, "log10_rate_per_site_per_second_if_it_were_the_only_reaction": {"r²SCAN+rVV10": [-10.6, -8.8, -7.5], "rev-vdW-DF2": [-13.3, -10.9, -9.3], "optB88-vdW": [-8.5, -7.1, -6.1], "HSE06-D3(BJ)": [-11.6, -9.6, -8.2], "ωB97M-V": [-9.7, -8.0, -6.9], "spread": [4.8, 3.8, 3.2]}}, {"equation": "Mo(CO)₆ → MoC₆O₆(NH₂)*, with what it took from the face in brackets", "vibrations": "estimated", "over_its_transition_state_from_the_bound_molecule": {"log10_prefactor_per_second_at_250_C": 11.1, "log10_rate_constant_per_second": {"r²SCAN+rVV10": [-13.8, -9.1, -5.8], "rev-vdW-DF2": [-15.0, -10.0, -6.6], "optB88-vdW": [-15.6, -10.5, -7.0], "HSE06-D3(BJ)": [-16.0, -10.8, -7.3], "ωB97M-V": [-16.5, -11.2, -7.6], "spread": [2.7, 2.1, 1.8]}}, "log10_rate_per_site_per_second_if_it_were_the_only_reaction": {"r²SCAN+rVV10": [-19.1, -15.8, -13.4], "rev-vdW-DF2": [-22.2, -18.3, -15.6], "optB88-vdW": [-19.1, -15.7, -13.4], "HSE06-D3(BJ)": [-21.7, -17.8, -15.2], "ωB97M-V": [-21.5, -17.6, -15.0], "spread": [3.1, 2.6, 2.2]}}, {"equation": "[C₂F₃O₂]* + Mo(CO)₆ → [C₂F₃O₂]Mo(CO)₅* + CO, where the inhibitor's group is in square brackets", "vibrations": "calculated and estimated", "over_its_transition_state_from_the_bound_molecule": {"log10_prefactor_per_second_at_250_C": 12.9, "arrhenius_activation_energy_eV_at_250_C": {"r²SCAN+rVV10": 1.46, "rev-vdW-DF2": 1.49, "optB88-vdW": 1.47, "HSE06-D3(BJ)": 1.52, "ωB97M-V": 1.42}, "log10_rate_constant_per_second": {"r²SCAN+rVV10": [-4.5, -1.2, 1.1], "rev-vdW-DF2": [-4.9, -1.5, 0.8], "optB88-vdW": [-4.6, -1.3, 1.0], "HSE06-D3(BJ)": [-5.3, -1.8, 0.5], "ωB97M-V": [-4.0, -0.8, 1.4], "spread": [1.3, 1.0, 0.9]}}, "log10_reverse_rate_constant_per_second": {"r²SCAN+rVV10": [7.3, 8.3, 9.0], "rev-vdW-DF2": [7.2, 8.2, 8.9], "optB88-vdW": [6.6, 7.7, 8.5], "HSE06-D3(BJ)": [6.9, 8.0, 8.8], "ωB97M-V": [6.6, 7.8, 8.5], "spread": [0.7, 0.6, 0.5]}, "desorption_of_its_by_product": {"log10_rate_constant_per_second": {"r²SCAN+rVV10": ["at once", "at once", "at once"], "rev-vdW-DF2": ["at once", "at once", "at once"], "optB88-vdW": [12.3, 12.8, 13.1], "HSE06-D3(BJ)": ["at once", "at once", "at once"], "ωB97M-V": [12.9, "at once", "at once"]}}, "log10_chance_that_a_colliding_molecule_reacts_before_it_leaves": {"r²SCAN+rVV10": [-14.0, -12.0, -10.7], "rev-vdW-DF2": [-16.3, -13.9, -12.2], "optB88-vdW": [-12.3, -10.7, -9.5], "HSE06-D3(BJ)": [-15.1, -12.9, -11.4], "ωB97M-V": [-13.2, -11.4, -10.1], "spread": [4.0, 3.2, 2.7]}, "log10_rate_per_site_per_second_if_it_were_the_only_reaction": {"r²SCAN+rVV10": [-9.8, -7.9, -6.5], "rev-vdW-DF2": [-12.1, -9.8, -8.1], "optB88-vdW": [-8.1, -6.5, -5.4], "HSE06-D3(BJ)": [-10.9, -8.8, -7.3], "ωB97M-V": [-9.0, -7.2, -6.0], "spread": [4.0, 3.3, 2.7]}}]}}, "run_times": ["annealing of the layer with the learned potential PET-MAD and D3(BJ), 2 runs (117 to 121 atoms): 487 to 750 s each on 16 vCPUs (AMD EPYC).", "search for the precursor's poses on the layer with the learned potential PET-MAD and D3(BJ), 2 runs (130 to 134 atoms): 751 to 791 s each on 16 vCPUs (AMD EPYC).", "search for the precursor's reaction in the layer with the learned potential PET-MAD and D3(BJ), 6 runs (130 to 134 atoms): 1,664 to 2,954 s each on 16 vCPUs (AMD EPYC).", "r²SCAN+rVV10 relaxation of a molecule in the DFT code, with the learned potential PET-MAD choosing the steps, 2 runs (2 to 13 atoms): 12 to 93 s each on 8 vCPUs (AMD EPYC).", "r²SCAN+rVV10 single point of a molecule in the DFT code, with a search for lower electronic states, 2 runs (2 to 13 atoms): 19 to 57 s each on 8 vCPUs (AMD EPYC).", "r²SCAN+rVV10 relaxation, with the learned potential PET-MAD choosing the steps, 28 runs (117 to 134 atoms): 19 to 463 s each on 16 vCPUs (AMD EPYC, Intel Xeon).", "anneals by molecular dynamics, and relaxations with a learned potential, and not DFT, 9 runs (130 to 134 atoms): 50 to 191 s each on one shared H100.", "r²SCAN+rVV10 single point, with a search for lower electronic states, 22 runs (117 to 134 atoms): 49 to 443 s each on 16 vCPUs (AMD EPYC, Intel Xeon).", "r²SCAN+rVV10 search for a saddle in the DFT code, with the learned potential PET-MAD choosing the steps, 9 runs (130 to 134 atoms): 96 to 526 s each on 16 vCPUs (AMD EPYC, Intel Xeon).", "rev-vdW-DF2 single point, with a search for lower electronic states, 4 runs (117 to 134 atoms): 63 to 425 s each on 16 vCPUs (AMD EPYC, Intel Xeon).", "optB88-vdW single point, with a search for lower electronic states, 4 runs (117 to 134 atoms): 38 to 445 s each on 16 vCPUs (AMD EPYC, Intel Xeon).", "HSE06-D3(BJ) single point, with a search for lower electronic states, 4 runs (117 to 134 atoms): 363 to 1,310 s each on 16 vCPUs (Intel Xeon).", "ωB97M-V single point, with a search for lower electronic states, 4 runs (117 to 134 atoms): 484 to 2,252 s each on 16 vCPUs (AMD EPYC, Intel Xeon).", "rev-vdW-DF2 single point of a molecule in the DFT code, with a search for lower electronic states, 2 runs (2 to 13 atoms): 11 to 28 s each on 8 vCPUs (AMD EPYC).", "optB88-vdW single point of a molecule in the DFT code, with a search for lower electronic states, 2 runs (2 to 13 atoms): 10 to 29 s each on 8 vCPUs (AMD EPYC).", "HSE06-D3(BJ) single point of a molecule in the DFT code, with a search for lower electronic states (13 atoms): 12 s on one H100.", "ωB97M-V single point of a molecule in the DFT code, with a search for lower electronic states (13 atoms): 28 s on one H100.", "HSE06-D3(BJ) single point of a molecule in the DFT code, with a search for lower electronic states (2 atoms): 19 s on 8 vCPUs (Intel Xeon).", "ωB97M-V single point of a molecule in the DFT code, with a search for lower electronic states (2 atoms): 28 s on 8 vCPUs (AMD EPYC).", "rev-vdW-DF2 single points on 9 structures in the DFT code, with a search for lower electronic states, 2 runs (130 to 134 atoms): 395 to 442 s each on 16 vCPUs (AMD EPYC).", "optB88-vdW single points on 9 structures in the DFT code, with a search for lower electronic states, 2 runs (130 to 134 atoms): 716 to 1,363 s each on 16 vCPUs (Intel Xeon).", "HSE06-D3(BJ) single points on 9 structures in the DFT code, with a search for lower electronic states, 2 runs (130 to 134 atoms): 1,731 to 3,749 s each on 16 vCPUs (AMD EPYC, Intel Xeon).", "ωB97M-V single points on 9 structures in the DFT code, with a search for lower electronic states, 2 runs (130 to 134 atoms): 12,889 to 18,231 s each on 16 vCPUs (Intel Xeon).", "r²SCAN+rVV10 force constants by finite differences in the DFT code, 6 runs (117 to 134 atoms): 175 to 867 s each on 16 vCPUs (AMD EPYC, Intel Xeon).", "r²SCAN+rVV10 force constants by finite differences in the DFT code (13 atoms): 405 s on 8 vCPUs (AMD EPYC)."]}